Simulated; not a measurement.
{"formula": "ZnCrO(AsO4)", "space_group": "Pnma", "property": "orbital make-up of the electronic states", "method": {"name": "r²SCAN+U (U = 1 eV on Cr), with Löwdin's projections of the states", "program": "our DFT code", "known_error": "In our tests on eleven compounds of Cr to Ni, VASP's U, which acts on other orbitals than our DFT code's, gave the d states 1 to 9 points more of the valence edge, in one made the lowest empty state another band's, and moved the d states' centre up by up to 0.4 eV and the anion's p down by up to 0.6 in the five where those were compared, while another choice of orbitals often changes a share by 10 to 60% of itself."}, "notes": ["Our DFT code projects the states on free atoms' orbitals, made orthogonal by Löwdin's method, and our own script averages over energy, so counts and shares are approximate.", "A shell's centre is the mean energy of the middle 80% of its filled states, over all its element's atoms, and its marks are the means around their 10% and 90% points. Its count includes its share of the bonds, so a formally empty shell has one too.", "What a shell has below the lowest energy that is counted, as in the 2s bands of N, O and F, is left out, so its count can be short.", "In our tests against measurement (in arXiv:1505.05245 and arXiv:2007.11150), r²SCAN put the d states of Zn and Cd 1.6 to 3.2 eV too high.", "Energies are from the valence-band top, and states are counted down to −12 eV, or −17 for Zn 3d and As 4s. A shell may have gaps between its marks, so its centre is a mean and needn't be a level. Weight in a distant band can pull a mark far out, and the centre too.", "The U lowers the filled states of the shell that it acts on and raises the empty ones, so these figures depend on its size.", "The shares of the highest filled and the lowest empty state are means over any states that are degenerate with them. Those within 0.3 eV can differ, since a flatter band nearby can outweigh that state.", "The rest of the states lies in shells that aren't named, such as most elements' outer s, or in no orbital, as between the atoms. Most metals' empty p shells aren't projected on, so their neighbours' counts and shares take in part of that weight.", "The remaining notes are on the crystal's structure and ground state.", "In our tests on oxides, the gap in r²SCAN with a U missed measured ones by 0.5 eV on average, and was about as often too wide as too narrow.", "r²SCAN+U can choose the wrong magnetic order, or give one to a crystal that really has none."], "caution": "The crystal's structure or ground state is in some doubt; see the notes after the results.", "values": {"filled_shells": {"Zn 3d": {"electrons_per_atom": 9.9, "centre_eV": -5.45, "lower_mark_eV": -6.5, "upper_mark_eV": -3.4}, "Cr 3d": {"electrons_per_atom": 4.0, "centre_eV": -2.59, "lower_mark_eV": -6.0, "upper_mark_eV": -0.6}, "As 4s": {"electrons_per_atom": 0.5, "centre_eV": -10.57, "lower_mark_eV": -10.7, "upper_mark_eV": -7.6}, "As 4p": {"electrons_per_atom": 1.2, "centre_eV": -6.74, "lower_mark_eV": -7.7, "upper_mark_eV": -3.7}, "O 2p": {"electrons_per_atom": 5.1, "centre_eV": -4.14, "lower_mark_eV": -7.7, "upper_mark_eV": -1.7}}, "shares_within_0.3_eV_of_the_valence_band_top_percent": {"O 2p": 51, "Cr 3d": 40, "Zn 3d": 2, "the rest": 7}, "shares_within_0.3_eV_of_the_conduction_band_bottom_percent": {"Cr 3d": 67, "O 2p": 11, "As 4s": 5, "As 4p": 2, "the rest": 15}, "shares_of_the_highest_filled_state_percent": {"O 2p": 48, "Cr 3d": 42, "Zn 3d": 1, "the rest": 8}, "shares_of_the_lowest_empty_state_percent": {"Cr 3d": 68, "O 2p": 8, "As 4s": 6, "As 4p": 2, "the rest": 16}, "other_spins_edge_below_the_valence_band_top_eV": 1.13, "other_spins_edge_above_the_conduction_band_bottom_eV": 0.3, "top_and_bottom_have_opposite_spins": false}, "structure": {"cell": {"a": 7.665, "b": 6.139, "c": 8.134}, "sites": [["Zn", "4c", 0.0257, 0.25, 0.3093], ["Cr", "4a", 0, 0, 0], ["As", "4c", 0.3486, 0.25, 0.8246], ["O", "4c", 0.0112, 0.25, 0.54], ["O", "4c", 0.1496, 0.25, 0.9181], ["O", "4c", 0.3899, 0.25, 0.3925], ["O", "8d", 0.142, 0.5224, 0.2072]], "relaxed_in": "r²SCAN+U (U = 1 eV on Cr)", "starting_structure": "a calculated one from the Materials Project"}, "ground_state": {"method": "r²SCAN+U", "program": "our DFT code", "energy_above_hull_meV_per_atom": 63, "magnetic_order": "ferromagnetic", "kind_of_order_is_decided_in_this_method": false}, "notes_on_the_results": {"notes": ["The remaining notes are on the crystal's structure and ground state.", "The crystal's relaxation began in space group P2_12_12_1 with 32 atoms in the primitive cell, and ended within 0.03 Å of the higher symmetry of space group Pnma.", "The magnetic order is undecided, since the lowest states are too close to rank with confidence."]}, "run_times": {"this_property": ["Our DFT code, r²SCAN+U single point with density of states (32 atoms, 48 k-points, 504-point k-mesh for the density of states, spin-polarised): 3.6 min on 16 vCPUs (AMD EPYC)."]}}